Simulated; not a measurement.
{"series": "The ions of MMe2(dmp), in the gas", "what_changes": "the central atom, M", "about": "These values are gathered from the members' own records, and the series may have further members that aren't given here. A pair of members is compared in the methods that have both. The methods disagree on it if two put it in opposite orders, each by more than any stated margin, and it's otherwise too close to tell if one is within that margin. Signs are counted likewise. A percentage is null where the mean size is within the margin. Agreement between methods doesn't show that they're right.", "quantities": [{"quantity": "the vertical ionisation energy, in eV", "methods_and_checks": ["Single points in PySCF, in a triple-zeta basis with diffuse functions (quadruple zeta for CCSD(T)), on ωB97X-D3(BJ) structures, with a shared spin–orbit shift and, unless the value is vertical, zero-point energy. A member may never have been made. The check that follows covers only the members that are marked as within it. On 58 measured vertical ionisation energies of main-group molecules (all closed-shell, and mostly halides, hydrides and organics), ωB97M-V is off by a mean of 0.14 eV (1.3%), which passes the limit of 3% that was set beforehand, as do its trends."], "members": [{"member": "BMe2(dmp)", "ωB97M-V": 9.08, "PBE0-D3(BJ)": 8.83, "r²SCAN-D4": 8.67, "B2GP-PLYP-D3(BJ)": 9.05, "CCSD(T)": 9.18}, {"member": "AlMe2(dmp)", "ωB97M-V": 8.49, "PBE0-D3(BJ)": 8.21, "r²SCAN-D4": 8.06, "B2GP-PLYP-D3(BJ)": 8.43, "CCSD(T)": 8.58}, {"member": "GaMe2(dmp)", "ωB97M-V": 8.39, "PBE0-D3(BJ)": 8.14, "r²SCAN-D4": 8.0, "B2GP-PLYP-D3(BJ)": 8.32}, {"member": "InMe2(dmp)", "ωB97M-V": 8.07, "PBE0-D3(BJ)": 7.8, "r²SCAN-D4": 7.66, "B2GP-PLYP-D3(BJ)": 7.95, "CCSD(T)": 8.08}], "agreement": {"margin": 0.05, "all methods": {"on_each_member's_sign": {"agree": 4, "disagree": 0}, "on_each_pair's_order": {"agree": 6, "disagree": 0}}, "PBE0-D3(BJ) against ωB97M-V": {"on_each_member's_sign": {"agree": 4, "disagree": 0}, "on_each_pair's_order": {"agree": 6, "disagree": 0}, "mean_difference": -0.262, "mean_absolute_difference_as_percent_of_the_mean_size": 3.1, "mean_absolute_difference_in_changes_between_members_as_percent_of_their_mean_size": 3.5}, "r²SCAN-D4 against ωB97M-V": {"on_each_member's_sign": {"agree": 4, "disagree": 0}, "on_each_pair's_order": {"agree": 6, "disagree": 0}, "mean_difference": -0.41, "mean_absolute_difference_as_percent_of_the_mean_size": 4.8, "mean_absolute_difference_in_changes_between_members_as_percent_of_their_mean_size": 3.8}, "B2GP-PLYP-D3(BJ) against ωB97M-V": {"on_each_member's_sign": {"agree": 4, "disagree": 0}, "on_each_pair's_order": {"agree": 6, "disagree": 0}, "mean_difference": -0.07, "mean_absolute_difference_as_percent_of_the_mean_size": 0.8, "mean_absolute_difference_in_changes_between_members_as_percent_of_their_mean_size": 8.9}, "CCSD(T) against ωB97M-V": {"on_each_member's_sign": {"agree": 3, "disagree": 0}, "on_each_pair's_order": {"agree": 3, "disagree": 0}, "mean_difference": 0.0667, "mean_absolute_difference_as_percent_of_the_mean_size": 0.8, "mean_absolute_difference_in_changes_between_members_as_percent_of_their_mean_size": 8.9}}}, {"quantity": "the adiabatic ionisation energy, in eV", "methods_and_checks": ["Single points in PySCF, in a triple-zeta basis with diffuse functions (quadruple zeta for CCSD(T)), on ωB97X-D3(BJ) structures, with a shared spin–orbit shift and, unless the value is vertical, zero-point energy. A member may never have been made. Each ion has the lowest form that any start reached. Other isomers weren't searched for, and may lie lower. The check that follows covers only the members that are marked as within it. On 34 measured adiabatic ionisation energies of main-group molecules (mostly small hydrides, halides and alkyls, and none of Ga, In, Sn or Zn), ωB97M-V is off by a mean of 0.16 eV (1.6%), which passes the limit of 3% that was set beforehand, as do its trends."], "members": [{"member": "BMe2(dmp)", "ωB97M-V": 7.81, "PBE0-D3(BJ)": 7.66, "r²SCAN-D4": 7.54, "B2GP-PLYP-D3(BJ)": 7.74, "CCSD(T)": 7.9}, {"member": "AlMe2(dmp)", "ωB97M-V": 7.45, "PBE0-D3(BJ)": 7.29, "r²SCAN-D4": 7.2, "B2GP-PLYP-D3(BJ)": 7.38, "CCSD(T)": 7.52}, {"member": "GaMe2(dmp)", "ωB97M-V": 7.32, "PBE0-D3(BJ)": 7.17, "r²SCAN-D4": 7.08, "B2GP-PLYP-D3(BJ)": 7.26}, {"member": "InMe2(dmp)", "ωB97M-V": 7.05, "PBE0-D3(BJ)": 6.88, "r²SCAN-D4": 6.77, "B2GP-PLYP-D3(BJ)": 6.95, "CCSD(T)": 7.09}], "agreement": {"margin": 0.05, "all methods": {"on_each_member's_sign": {"agree": 4, "disagree": 0}, "on_each_pair's_order": {"agree": 6, "disagree": 0}}, "PBE0-D3(BJ) against ωB97M-V": {"on_each_member's_sign": {"agree": 4, "disagree": 0}, "on_each_pair's_order": {"agree": 6, "disagree": 0}, "mean_difference": -0.157, "mean_absolute_difference_as_percent_of_the_mean_size": 2.1, "mean_absolute_difference_in_changes_between_members_as_percent_of_their_mean_size": 2.9}, "r²SCAN-D4 against ωB97M-V": {"on_each_member's_sign": {"agree": 4, "disagree": 0}, "on_each_pair's_order": {"agree": 6, "disagree": 0}, "mean_difference": -0.26, "mean_absolute_difference_as_percent_of_the_mean_size": 3.5, "mean_absolute_difference_in_changes_between_members_as_percent_of_their_mean_size": 5.8}, "B2GP-PLYP-D3(BJ) against ωB97M-V": {"on_each_member's_sign": {"agree": 4, "disagree": 0}, "on_each_pair's_order": {"agree": 6, "disagree": 0}, "mean_difference": -0.075, "mean_absolute_difference_as_percent_of_the_mean_size": 1.0, "mean_absolute_difference_in_changes_between_members_as_percent_of_their_mean_size": 5.0}, "CCSD(T) against ωB97M-V": {"on_each_member's_sign": {"agree": 3, "disagree": 0}, "on_each_pair's_order": {"agree": 3, "disagree": 0}, "mean_difference": 0.0667, "mean_absolute_difference_as_percent_of_the_mean_size": 0.9, "mean_absolute_difference_in_changes_between_members_as_percent_of_their_mean_size": 6.6}}}, {"quantity": "the peak of the total cross section for ionisation by electrons, in Å²", "methods_and_checks": ["The binary-encounter-Bethe (BEB) model, on PySCF's Hartree–Fock orbitals with its threshold moved to DFT's ionisation energy, or on G₀W₀'s levels from ωB97X-D3(BJ). Both have core potentials beyond Ne. On 13 measured peak cross sections of main-group molecules (etchants, CO2 and halides of Si, Ga, Ge and Sn), BEB on Hartree–Fock's levels is off by a mean of 1.54 Å² (20.6%), and it misses the limits that were set beforehand (20% in values, 50% in their differences, and 85% of those with the right sign). On those 13, BEB on G₀W₀'s levels is off by 22.7%, and misses the limits too. On 7 more (alcohols, oxides of nitrogen and C2H2), which are too few to judge, the two are off by 12.5% and 20.6%, or 16.1% and 19.5% with a rough value for SiMe4."], "members": [{"member": "BMe2(dmp)", "BEB on Hartree–Fock's levels": 23.2, "BEB on G₀W₀'s levels": 26.1}, {"member": "AlMe2(dmp)", "BEB on Hartree–Fock's levels": 24.2, "BEB on G₀W₀'s levels": 27.1}, {"member": "GaMe2(dmp)", "BEB on Hartree–Fock's levels": 24.1, "BEB on G₀W₀'s levels": 26.9}, {"member": "InMe2(dmp)", "BEB on Hartree–Fock's levels": 25.4, "BEB on G₀W₀'s levels": 28.7}], "agreement": {"BEB on G₀W₀'s levels against BEB on Hartree–Fock's levels": {"on_each_member's_sign": {"agree": 4, "disagree": 0}, "on_each_pair's_order": {"agree": 6, "disagree": 0}, "mean_difference": 2.98, "mean_absolute_difference_as_percent_of_the_mean_size": 12.3, "mean_absolute_difference_in_changes_between_members_as_percent_of_their_mean_size": 22.4}}}, {"quantity": "the mean static electronic polarisability, in Å³", "methods_and_checks": ["ωB97M-V without its VV10 term, in PySCF, with all electrons in x2c-TZVPPall and diffuse functions. The polarisability is the electronic part alone, from the dipole in small static fields. The check that follows covers only the members that are marked as within it. On 16 measured polarisabilities (of hydrides, halides, three metallocenes and OsO4), ωB97M-V is off by a mean of 0.31 Å³ (3.6%), which passes the limit of 6% that was set beforehand, as do its trends."], "members": [{"member": "BMe2(dmp)", "ωB97M-V": 16.1}, {"member": "AlMe2(dmp)", "ωB97M-V": 17.8}, {"member": "GaMe2(dmp)", "ωB97M-V": 18.3}, {"member": "InMe2(dmp)", "ωB97M-V": 19.7}]}]}